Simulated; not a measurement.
{"formula": "C24H16Cu2FeI4N8", "space_group": "P-1", "property": "Mössbauer parameters", "of": {"nucleus": "57Fe"}, "method": {"name": "r²SCAN+rVV10", "program": "dft", "known_error": "In our tests its isomer shifts missed 37 measured ones by 0.07 mm/s on average, and its splittings were typically a quarter off, but far more in FeSi, FeP and FeSe and where d orbitals are nearly degenerate."}, "notes": ["The parameters are for atoms at rest. Velocities are for the γ ray of 14.41 keV. The splitting has the sign of eQVzz, for the excited level's tabulated quadrupole moment Q of +160 mb (Stone, IAEA, INDC(NDS)-0833, 2021).", "The isomer shift is against α-iron, at room temperature, from the density at the nucleus by a straight line that is fitted to the measured shifts of 37 sites.", "Spin–orbit coupling is left out, which can move the gradients at and beside I. In our tests it moved some heavy elements' by next to nothing, and Bi's in Bi₂Se₃ by over half.", "The remaining notes are on the crystal's structure and ground state.", "r²SCAN+rVV10 puts Cu's and Ag's filled d levels too high, so such a compound's gap is typically 0.6 to 1.1 eV too narrow, and can close."], "caution": "The crystal's structure or ground state is in some doubt; see the notes after the results.", "structure": {"cell": {"a": 7.878, "b": 8.448, "c": 10.18, "alpha": 91.17, "beta": 91.51, "gamma": 92.11}, "sites": [["Cu", "2i", 0.487, 0.7226, 0.8223], ["Fe", "1a", 0, 0, 0], ["C", "2i", 0.0186, 0.5608, 0.1961], ["C", "2i", 0.0287, 0.6818, 0.1067], ["C", "2i", 0.0365, 0.4071, 0.6783], ["C", "2i", 0.0592, 0.1355, 0.7405], ["C", "2i", 0.0754, 0.2523, 0.6471], ["C", "2i", 0.2889, 0.8212, 0.8732], ["C", "2i", 0.2935, 0.1823, 0.1465], ["C", "2i", 0.4197, 0.7176, 0.3635], ["C", "2i", 0.4427, 0.3728, 0.8661], ["C", "2i", 0.4363, 0.5596, 0.3291], ["C", "2i", 0.4622, 0.2127, 0.8404], ["C", "2i", 0.4681, 0.8349, 0.2773], ["N", "2i", 0.0096, 0.1681, 0.8633], ["N", "2i", 0.1762, 0.8902, 0.916], ["N", "2i", 0.172, 0.1173, 0.1003], ["N", "2i", 0.4948, 0.486, 0.784], ["H", "2i", 0.0542, 0.4421, 0.1684], ["H", "2i", 0.0491, 0.5007, 0.6078], ["H", "2i", 0.0703, 0.661, 0.0079], ["H", "2i", 0.0881, 0.0139, 0.7191], ["H", "2i", 0.3826, 0.4125, 0.9549], ["H", "2i", 0.3937, 0.4663, 0.3931], ["H", "2i", 0.4204, 0.126, 0.9106], ["H", "2i", 0.4541, 0.9595, 0.3001], ["I", "2i", 0.1602, 0.199, 0.4583], ["I", "2i", 0.3315, 0.7688, 0.552]], "relaxed_in": "r²SCAN+rVV10", "starting_structure": "a measured one from the Crystallography Open Database"}, "values": {"sites": {"Fe": {"isomer_shift_mm_per_s": 0.32, "quadrupole_splitting_mm_per_s": 0.58, "Vzz_1e21_V_per_m2": 3.35, "asymmetry": 0.45, "Vzz_axis": "towards a neighbouring N"}}}, "ground_state": {"method": "r²SCAN+rVV10", "program": "dft", "energy_above_hull_meV_per_atom": 332, "magnetic_order": "none"}, "notes_on_the_results": {"notes": ["By Löwdin's projections, Fe's d orbitals hold 6.59 electrons, and dxy + dx²−y² − (dxz + dyz)/2 − dz² is +0.01, with z along the axis of Vzz. These counts move charge from anions to cations, so they compare only between sites with like neighbours, and to about 0.03 electron. A positive imbalance makes Vzz more positive, but uneven p orbitals, which aren't counted, often outweigh it.", "The remaining notes are on the crystal's structure and ground state.", "Its volume ends 10% smaller and its cell's a ends 6% shorter than in the measured structure from which it began. The calculation leaves out thermal and zero-point expansion.", "An atom of Fe has a shortest bond of 1.91 Å, against 2.17 in the starting structure. So it may have ended in a lower spin state than the real crystal's, and then the structure, moments and gap aren't the real one's."]}, "run_times": {"this_property": ["r²SCAN+rVV10 single point with electric field gradients (55 atoms, 60 k-points): 40 s on 16 vCPUs (AMD EPYC).", "r²SCAN+rVV10 single point (55 atoms, 60 k-points): 58 s on 16 vCPUs (AMD EPYC).", "Together these used 26 vCPU-minutes."]}}